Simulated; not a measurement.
{"subject": "Diffusion of one Al adatom at an A step (with a square microfacet) of Re(0001)", "series": ["Adatoms at an A step (with a square microfacet) of Re(0001), in which the adatom changes", "Al adatoms at an A step (with a square microfacet) of metals' close-packed faces, in which the substrate's metal changes"], "substrate": "The cell has Re₁₀₈ and one adatom, in 8.25 × 19.58 Å at 90°, and is 24.9 Å high. It was cut from the hcp crystal (a = 2.752 Å in r²SCAN+rVV10, and r²SCAN+rVV10's c/a of 1.618), with close-packed rows along x, and its lowest 54 atoms are held. The slab is the vicinal (1 0 -1 8) face, whose straight steps have no kinks and lie only four or five rows apart. The clean slab was relaxed in each semilocal method, also from one random shake, which found nothing lower by over 0.02 eV. No other reconstruction was tried, whatever the real face does.", "method": {"r²SCAN+rVV10": "Plane-wave PAW in the DFT code, with a cutoff of 450 eV (the middle of a smooth one), 4 × 2 k-points shifted off Γ, Gaussian smearing of 0.15 eV extrapolated to zero, and a dipole correction. Sites and saddles were run without spin, unless a test of each found a lower magnetic state. Each site and saddle is converged to 0.03 eV/Å on DFT's own forces, and each saddle's DFT curvature along its path is negative or nearly zero, unless a doubt says otherwise. Forces had an SCF tolerance of 1e-6 eV an atom, which is looser than the default. Each energy had the default, and the program's search for lower electronic states.", "PBEsol": "Converged in the same way at its own lattice constant (-0.0%), with a cutoff of 420 eV. Its points began at r²SCAN+rVV10's, and it had no search of its own for other sites or paths.", "RPBE": "Converged in the same way at its own lattice constant (+1.2%), with a cutoff of 420 eV. Its points began at r²SCAN+rVV10's, and it had no search of its own for other sites or paths.", "search": "The learned potential PET-MAD-S v1.6.0, corrected to this case's 44 r²SCAN+rVV10 points, proposed the structures. From 18 unlike places it found 7 sites and traced 5 paths between sites, and 3 exchanges with one surface atom, of which DFT followed the lowest if it came within about 0.6 eV of the hops. Every energy here is DFT's, but which sites a saddle joins, and the stability of each point in other directions, rest on that corrected potential.", "left_out": "The energies have no zero-point or thermal part, and no spin–orbit coupling. The cell is neutral, and the surface has no defects but those named."}, "known_errors": ["Against 5 measured barriers along steps, r²SCAN+rVV10's median error is 35% (0.27 eV), and against 10 measured Ehrlich–Schwoebel barriers it is 0.15 eV (120% of their mean size), with 0.68 eV the worst. PBEsol's are 39% and 136%, and RPBE's 30% and 98%. Always guessing the median measured value would err by 18% and 0.05 eV (44%), so both miss our marks. It was noticed afterwards that one measured descent probably counts from a trap at the step's brink. Counted so, r²SCAN+rVV10's median error falls to 0.10 eV (85%), which still misses. Real steps have kinks, at which descent can be easier. On flat faces, mostly of metals, r²SCAN+rVV10's barriers have a median error of 26% against 87 measurements, which misses our mark of 20%.", "Against 26 measured adsorption energies of metal atoms, nearly all on metals, r²SCAN+rVV10's median error is 26% (0.53 eV; always guessing the measured median gives 15%), and it binds too strongly in 21. That misses our mark of 10%.", "A harder search from other starts, begun on another potential, was made for 7 random cases of this sort (1 slower one had not ended, and may do worse). It changed none of 27 barriers by over 0.03 eV, and 1 more had a value in only one of the searches. Rearranged structures are only met by chance, and it met one over 0.1 eV below the usual search's lowest in none of those cases.", "In 4 random cases at steps, one more layer with a finer k-mesh and more vacuum changed barriers by a mean of 0.02 eV (4% of their mean size) and at most 0.05 eV, and adsorption energies by a mean of 0.01 eV (1% or less of their mean size) and at most 0.01 eV. It changed one case's Ehrlich–Schwoebel barriers by more, from +0.09 to -0.06 eV by a hop, and from -0.07 to -0.16 by exchange. Wider terraces weren't tried. "], "meanings": "An adsorption energy is from the clean slab and the free atom, and is negative where the atom binds. The terrace's hop runs along the step, between the first and second rows behind the edge's own. A barrier for descending counts from the lowest site at the brink, or from the terrace's if the brink has none. An Ehrlich–Schwoebel barrier is the descent's saddle less that of the terrace's hop. In an exchange the adatom takes the place of an atom of the edge, and pushes it out to the step's foot. Exchange on the terrace and along the foot isn't covered, though on some (100) faces it is the terrace's easier move.", "energies_eV": {"barrier for hopping along the step's foot": {"r²SCAN+rVV10": 0.62, "PBEsol": 0.604, "RPBE": 0.584}, "barrier for descending by a hop": {"r²SCAN+rVV10": 0.373, "PBEsol": 0.387, "RPBE": 0.308}, "Ehrlich–Schwoebel barrier, by a hop": {"r²SCAN+rVV10": 0.282, "PBEsol": 0.293, "RPBE": 0.224}, "barrier for descending by exchange": {"r²SCAN+rVV10": 0.465, "PBEsol": 0.574, "RPBE": 0.457}, "Ehrlich–Schwoebel barrier, by exchange": {"r²SCAN+rVV10": 0.375, "PBEsol": 0.48, "RPBE": 0.373}, "energy at the step's foot, from the terrace": {"RPBE": -0.987}, "adsorption energy at the step's foot": {"r²SCAN+rVV10": -5.172, "PBEsol": -5.183, "RPBE": -4.366}}, "agreement_between_methods": ["The barrier for hopping along the step's foot spans 0.036 eV among these 3 methods, or 6% of their mean size.", "The adsorption energy at the step's foot spans 0.817 eV among these 3 methods, or 17% of their mean size.", "Of descent by a hop and descent by exchange, descent by a hop is lower in r²SCAN+rVV10, PBEsol and RPBE.", "They agree on the sign of each energy that more than one of them gives."], "rates_per_second": {"about": "At 25, 100, 250 and 400 °C, for crossing one copy of that saddle from the site that its barrier counts from, by transition-state theory with no tunnelling or recrossing. Every method takes r²SCAN+rVV10's prefactors, which treat the adatom alone, on a held slab, as a quantum harmonic oscillator. The prefactors haven't been checked against measurements, and an error of 0.1 eV in a barrier changes a rate 49-fold at 25 °C and 5.6-fold at 400 °C.", "hopping on the terrace": {"prefactor": "3.3e12, 3.3e12, 3.3e12, 3.3e12 (from vibrations of 4.2, 4.8 and 9.1 THz at the site, and 6.1 and 9.2 THz across the saddle)", "note": "The barrier is under 3 kT from 250 °C in PBEsol and RPBE, and from 400 °C in r²SCAN+rVV10. The motion is then no longer by separate hops, and the rate is only a scale.", "r²SCAN+rVV10": "1.5e10, 4.5e10, 1.5e11, 3.0e11", "PBEsol": "3.3e10, 8.4e10, 2.4e11, 4.3e11", "RPBE": "2.9e10, 7.4e10, 2.2e11, 4.0e11", "fastest_over_slowest": "2.2, 1.9, 1.6, 1.4"}, "hopping along the step's foot": {"prefactor": "7.0e12, 6.9e12, 6.8e12, 6.8e12 (from vibrations of 6.4, 7.0 and 8.3 THz at the site, and 6.0 and 9.2 THz across the saddle)", "r²SCAN+rVV10": "2.3e2, 2.9e4, 7.2e6, 1.5e8", "PBEsol": "4.3e2, 4.8e4, 1.0e7, 2.0e8", "RPBE": "9.4e2, 8.9e4, 1.6e7, 2.9e8", "fastest_over_slowest": "4.1, 3.1, 2.2, 1.9"}, "descending by a hop": {"prefactor": "3.7e12, 3.7e12, 3.7e12, 3.6e12 (from vibrations of 4.2, 5.2 and 9.3 THz at the site, and 6.2 and 9.0 THz across the saddle)", "r²SCAN+rVV10": "1.8e6, 3.4e7, 9.3e8, 5.9e9", "PBEsol": "1.1e6, 2.2e7, 6.8e8, 4.6e9", "RPBE": "2.3e7, 2.5e8, 3.9e9, 1.8e10", "fastest_over_slowest": "22, 12, 5.8, 3.9"}, "descending by exchange": {"prefactor": "3.3e12, 3.3e12, 3.3e12, 3.3e12 (assumed to be that for hopping on the terrace, so these rates may be tenfold off or more)", "r²SCAN+rVV10": "4.5e4, 1.7e6, 1.1e8, 1.1e9", "PBEsol": "6.5e2, 5.8e4, 9.7e6, 1.7e8", "RPBE": "6.2e4, 2.2e6, 1.3e8, 1.2e9", "fastest_over_slowest": "95, 38, 13, 7.5"}}, "sites_and_saddles_in_r²SCAN+rVV10": {"terrace site": {"nearest_neighbours_A": "1 Re at 2.55, 2 Re at 2.57", "distance_beyond_the_edge's_row_A": -3.84, "height_over_the_edge's_row_A": 2.09, "most_displaced_atom_of_the_slab": "Re, by 0.10 Å", "adatom's_Hirshfeld_moment_muB": 0.0, "change_in_the_work_function_eV": -0.18, "atoms_around_the_adatom_A": "Al 0.00 0.00 0.00; Re 0.00 2.00 -1.58; Re 1.43 -0.44 -2.09; Re -1.43 -0.44 -2.09; Re 2.74 1.91 -1.65; Re -2.74 1.91 -1.65; Re 0.00 -2.70 -2.71"}, "saddle on the terrace": {"nearest_neighbours_A": "2 Re at 2.50, 1 Re at 2.86", "distance_beyond_the_edge's_row_A": -3.33, "height_over_the_edge's_row_A": 2.1, "most_displaced_atom_of_the_slab": "Re, by 0.13 Å", "adatom's_Bader_charge_e": 1.0, "adatom's_Hirshfeld_moment_muB": 0.0, "change_in_the_work_function_eV": -0.17, "adatom's_rough_share_of_the_motion_along_the_path": 0.95, "atoms_around_the_adatom_A": "Al 0.00 0.00 0.00; Re 0.98 1.52 -1.72; Re -0.50 -0.97 -2.25; Re -1.82 1.39 -1.72; Re 2.27 -0.89 -2.23; Re -0.42 3.72 -1.30; Re -3.21 -0.90 -2.27; Re -0.44 1.09 -3.91"}, "site at the brink": {"energy_over_the_terrace_site_eV": 0.048, "nearest_neighbours_A": "1 Re at 2.51, 1 Re at 2.58, 1 Re at 2.59", "distance_beyond_the_edge's_row_A": -1.3, "height_over_the_edge's_row_A": 2.0, "most_displaced_atom_of_the_slab": "Re, by 0.19 Å", "adatom's_Bader_charge_e": 1.02, "adatom's_Hirshfeld_moment_muB": 0.0, "change_in_the_work_function_eV": -0.15, "atoms_around_the_adatom_A": "Al 0.00 0.00 0.00; Re 0.00 1.91 -1.63; Re 1.42 -0.63 -2.07; Re -1.42 -0.62 -2.07; Re 2.71 1.68 -1.65; Re -2.72 1.68 -1.65; Re 0.00 -2.89 -2.64"}, "saddle of the descent by a hop": {"energy_over_the_terrace_site_eV": 0.42, "nearest_neighbours_A": "2 Re at 2.51", "distance_beyond_the_edge's_row_A": 0.64, "height_over_the_edge's_row_A": 1.95, "most_displaced_atom_of_the_slab": "Re, by 0.13 Å", "adatom's_Bader_charge_e": 0.92, "adatom's_Hirshfeld_moment_muB": 0.0, "change_in_the_work_function_eV": -0.07, "adatom's_rough_share_of_the_motion_along_the_path": 0.98, "atoms_around_the_adatom_A": "Al 0.00 0.00 0.00; Re -1.48 -0.24 -2.01; Re 1.48 -0.23 -2.01; Re 0.00 -2.48 -2.48; Re 0.00 -0.47 -4.18; Re -1.38 1.89 -3.61; Re 1.39 1.89 -3.61"}, "saddle of the descent by exchange": {"energy_over_the_terrace_site_eV": 0.513, "nearest_neighbours_A": "1 Re at 2.56, 1 Re at 2.57, 2 Re at 2.64", "distance_beyond_the_edge's_row_A": -0.51, "height_over_the_edge's_row_A": 1.17, "most_displaced_atom_of_the_slab": "Re, by 1.69 Å, with its neighbours 1 Re at 2.43, 1 Re at 2.44, 1 Re at 2.55, 1 Al at 2.57, 1 Re at 2.60 Å", "adatom's_Bader_charge_e": 1.28, "adatom's_Hirshfeld_moment_muB": 0.0, "change_in_the_work_function_eV": 0.0, "adatom's_rough_share_of_the_motion_along_the_path": 0.22, "atoms_around_the_adatom_A": "Al 0.00 0.00 0.00; Re -1.23 -1.71 -1.45; Re 1.34 1.98 -0.95; Re -2.34 0.68 -1.02; Re 1.59 -1.55 -1.43; Re -1.17 0.42 -3.18; Re 1.56 0.48 -3.06; Re 3.37 0.63 -0.96; Re -0.02 2.89 -2.74; Re 0.21 -1.85 -3.68"}, "site at the step's foot": {"nearest_neighbours_A": "2 Re at 2.63, 2 Re at 2.66, 1 Re at 2.77", "distance_beyond_the_edge's_row_A": 2.25, "height_over_the_edge's_row_A": 0.09, "most_displaced_atom_of_the_slab": "Re, by 0.10 Å", "adatom's_Hirshfeld_moment_muB": 0.0, "change_in_the_work_function_eV": -0.01, "atoms_around_the_adatom_A": "Al 0.00 0.00 0.00; Re -1.47 -0.09 -2.18; Re 1.47 -0.09 -2.18; Re -1.40 -2.19 -0.57; Re 1.40 -2.19 -0.57; Re 0.00 2.18 -1.70; Re 0.00 -2.46 -2.75; Re -2.75 2.23 -1.79; Re 2.75 2.23 -1.79"}, "saddle along the step's foot": {"energy_over_the_terrace_site_eV": -0.478, "nearest_neighbours_A": "1 Re at 2.50, 1 Re at 2.65, 2 Re at 2.82", "distance_beyond_the_edge's_row_A": 2.67, "height_over_the_edge's_row_A": 0.01, "most_displaced_atom_of_the_slab": "Re, by 0.26 Å", "adatom's_Bader_charge_e": 1.09, "adatom's_Hirshfeld_moment_muB": 0.0, "change_in_the_work_function_eV": -0.03, "adatom's_rough_share_of_the_motion_along_the_path": 0.95, "atoms_around_the_adatom_A": "Al 0.00 0.00 0.00; Re 0.00 -0.60 -2.42; Re 0.00 -2.59 -0.54; Re 1.38 1.76 -1.73; Re -1.38 1.76 -1.73; Re -2.75 -0.52 -2.16; Re 2.75 -0.52 -2.16; Re 2.74 -2.58 -0.60; Re -2.75 -2.58 -0.60"}}, "clean_surface": {"work_function_eV": {"r²SCAN+rVV10": 4.76, "PBEsol": 4.76, "RPBE": 4.5}}, "free_atom": {"moment_muB": {"r²SCAN+rVV10": 1.0, "PBEsol": 1.0, "RPBE": 1.0}}, "run_times": ["r²SCAN+rVV10 relaxation of a bulk metal in the DFT code (2 atoms): 15 s on 8 vCPUs (AMD EPYC).", "r²SCAN+rVV10 relaxation of a clean slab (108 atoms): 1,430 s on 16 vCPUs (Intel Xeon).", "search for sites and paths on the learned potential PET-MAD-S v1.6.0 (109 atoms): 621 s on 8 vCPUs (AMD EPYC).", "r²SCAN+rVV10 single points that steer the search in the DFT code, 4 runs (109 atoms): 18 to 31 s each on one H100.", "search for sites and paths on the learned potential PET-MAD-S v1.6.0, corrected to the DFT points so far, 4 runs (109 atoms): 338 to 552 s each on 8 vCPUs (AMD EPYC, Intel Xeon).", "r²SCAN+rVV10 points that settle a minimum, and its search for lower states, in the DFT code, 4 runs (109 atoms): 63 to 78 s each on one H100.", "r²SCAN+rVV10 points that settle a saddle, and its search for lower states, in the DFT code, 4 runs (109 atoms): 68 to 88 s each on one H100.", "r²SCAN+rVV10 single point of a clean slab, with the search for lower states, in the DFT code (108 atoms): 2,062 s on 16 vCPUs (Intel Xeon).", "r²SCAN+rVV10 states of a free atom in the DFT code (1 atoms): 222 s on 8 vCPUs (AMD EPYC).", "r²SCAN+rVV10 single points for the adatom's vibrations in the DFT code, 6 runs (109 atoms): 26 to 41 s each on one H100.", "PBEsol relaxation of a bulk metal in the DFT code (2 atoms): 9 s on 8 vCPUs (AMD EPYC).", "PBEsol relaxation of a clean slab, 2 runs (108 atoms): 100 to 880 s each on 16 vCPUs (Intel Xeon 6975P-C).", "PBEsol single point of a clean slab, with the search for lower states, in the DFT code (108 atoms): 758 s on 16 vCPUs (Intel Xeon).", "PBEsol states of a free atom in the DFT code (1 atoms): 65 s on 8 vCPUs (AMD EPYC).", "PBEsol points that settle a minimum, and its search for lower states, in the DFT code, 3 runs (109 atoms): 34 to 77 s each on one H100.", "PBEsol points that settle a saddle, and its search for lower states, in the DFT code, 4 runs (109 atoms): 45 to 53 s each on one H100.", "RPBE relaxation of a bulk metal in the DFT code (2 atoms): 8 s on 8 vCPUs (AMD EPYC).", "RPBE relaxation of a clean slab, 2 runs (108 atoms): 94 to 1,008 s each on 16 vCPUs (Intel Xeon, Intel Xeon 6975P-C).", "RPBE single point of a clean slab, with the search for lower states, in the DFT code (108 atoms): 627 s on 16 vCPUs (Intel Xeon).", "RPBE states of a free atom in the DFT code (1 atoms): 41 s on 8 vCPUs (AMD EPYC).", "RPBE points that settle a minimum, and its search for lower states, in the DFT code, 3 runs (109 atoms): 37 to 41 s each on one H100.", "RPBE points that settle a saddle, and its search for lower states, in the DFT code, 4 runs (109 atoms): 42 to 75 s each on one H100."]}